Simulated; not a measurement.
{"material": "amorphous Zr₆₃Hf₂₅Ba₁₂ oxide", "family": "amorphous high-κ oxides", "design": {"base": "Zr", "second": "Hf", "second_percent": 25, "third": "Ba", "third_percent": 12, "fourth": null, "fourth_percent": 0, "nitrogen": 0}, "nominal_atomic_percent": {"Ba": 4.17, "Hf": 8.68, "O": 65.28, "Zr": 21.88}, "method": "One cell of this glass, which learned potentials quenched from the melt and DFT then relaxed. One cell's values scatter about the glass's. Springs kept the hot anions from pairing. So fast a quench leaves more disorder than a real glass has, and the composition may really crystallise or unmix. VASP then calculated the cells in r²SCAN+rVV10 at one k-point, without spin. A cell counts as relaxed if no force is over 0.15 eV/Å. A learned potential proposes how the ions follow a strain or a field, and directions in which it slides are pinned. That can leave one cell's modulus a fifth too high. The moduli are Voigt's averages, an upper bound. Neighbours are counted within 1.32 times the cation's usual distance to its three nearest anions, and their means are over the cations. The mean bond length averages each kind of bond's median. The formation energy is from the elements' crystals and molecules, whose runs had their own cutoff and k-meshes, with no correction. The electrons' responses are plain r²SCAN's. The spectrum is of independent electrons on a finer mesh, with the empty bands raised by HSE06's shift. Tauc's line is fitted where α is 30,000 to 200,000 per cm, and no gap is given where it ends well below the cells' lowest transitions. The index is at 633 nm, from ε∞ in a finite field, with that spectrum's dispersion.", "check_against_measurements": {"summary": "Against measurements on dense films and bulk glasses of oxides and oxynitrides, this method's mean error, and its root-mean-square error in a change, were: density 1% low and 5% (45 cases); Young's modulus 18% low and 21% (29 cases); index 1% high and 3% (34 cases); dielectric constant κ 3% low and 37% (76 cases); Tauc gap 13% low and 23% (31 cases, and 1 with no value). Over amorphous materials of all sorts, they were 1% high and 2% for 50 bond lengths, and 1% high and 13% for 53 coordination numbers. No formation energy or thermal conductivity was compared.", "properties": {"density": {"bar": "met", "least_change_taken_as_resolved": "12%"}, "Young's modulus": {"bar": "missed, with an error in a change of 21% (23% among films), against a bar of 11% and 64% for predicting no change", "least_change_taken_as_resolved": "26%"}, "refractive index": {"bar": "missed, with an error in a change of 4.1% among films, against a bar of 3.5% and 19% for predicting no change", "least_change_taken_as_resolved": "7%"}, "dielectric constant κ": {"bar": "missed, with an error in a change of 37% (45% among films), against a bar of 15% and 90% for predicting no change", "least_change_taken_as_resolved": "57%"}, "Tauc gap": {"bar": "missed, with an error in a change of 23%, against a bar of 9% and 39% for predicting no change", "least_change_taken_as_resolved": "26%"}, "mean bond length": {"bar": "missed, with an error in a change of 2.7% among films, against a bar of 2% and 22% for predicting no change", "least_change_taken_as_resolved": "4%"}, "mean coordination number": {"bar": "missed, with an error in a change of 13% (15% among films), against a bar of 10% and 69% for predicting no change", "least_change_taken_as_resolved": "17%"}}}, "known_limit": "In the comparison with measurements, five of nine films with much La or Zr had a calculated κ of 1.6 to 1.8 times the measured one, though two of LaLuO₃ had a third too little. So a rise in κ that comes from adding either may not be real.", "atoms_in_the_cell": {"Ba": 4, "Hf": 9, "O": 66, "Zr": 22}, "density_g_per_cm3": 6.316, "youngs_modulus_gpa": 119.009, "mean_coordination": 6.486, "mean_bond_length_angstrom": 2.225, "formation_energy_ev_per_atom": -3.652, "bulk_modulus_gpa": 112.966, "shear_modulus_gpa": 44.929, "failures": [], "structure_from_the_learned_potential": {"cubic_cell_side_angstrom": 11.128, "positions_angstrom": {"Ba": [[6.381, 8.226, 2.749], [2.916, 5.669, 5.412], [9.566, 5.957, 5.788], [1.024, 6.484, 9.732]], "Hf": [[5.045, 8.432, 10.577], [2.519, 8.833, 2.389], [9.33, 4.112, 1.337], [3.678, 8.616, 7.435], [6.087, 3.292, 6.449], [4.931, 0.782, 8.327], [0.155, 6.915, 2.986], [7.443, 10.578, 0.233], [8.522, 4.521, 9.247]], "O": [[4.77, 3.746, 4.88], [10.175, 10.247, 4.178], [2.234, 7.356, 7.579], [2.448, 10.327, 0.903], [10.162, 3.285, 5.916], [4.047, 9.264, 3.624], [5.774, 3.094, 2.203], [10.341, 1.778, 8.62], [10.808, 5.357, 1.737], [9.034, 2.995, 10.63], [1.754, 3.272, 6.506], [2.683, 10.005, 6.103], [6.689, 9.86, 4.784], [2.189, 6.746, 2.354], [9.727, 7.905, 9.206], [4.758, 7.702, 5.98], [1.269, 8.061, 4.317], [2.879, 2.115, 1.67], [6.242, 6.762, 11.044], [6.643, 3.905, 10.042], [0.706, 9.857, 9.366], [4.396, 4.154, 11.071], [7.465, 6.166, 8.692], [0.811, 2.153, 3.449], [7.953, 3.309, 7.722], [4.17, 1.642, 10.27], [9.526, 7.792, 3.416], [7.255, 1.408, 0.982], [1.499, 3.735, 9.231], [6.563, 1.356, 7.117], [8.061, 5.082, 2.522], [2.751, 0.645, 8.294], [0.032, 2.874, 1.031], [10.273, 4.972, 8.242], [1.353, 1.296, 10.726], [7.101, 2.929, 4.654], [8.958, 5.603, 10.945], [3.06, 4.279, 3.063], [6.929, 5.457, 5.493], [5.668, 9.923, 0.7], [6.588, 0.939, 9.687], [8.599, 8.781, 0.756], [9.096, 11.12, 9.988], [4.964, 10.389, 7.037], [4.032, 7.993, 1.222], [7.938, 8.017, 6.339], [8.648, 10.754, 7.373], [0.41, 8.502, 1.679], [5.489, 0.811, 3.51], [4.348, 2.313, 7.192], [9.191, 2.565, 2.854], [3.701, 6.511, 10.385], [5.342, 4.942, 7.582], [5.179, 7.499, 8.546], [6.991, 9.075, 9.851], [3.85, 9.604, 9.384], [2.025, 4.696, 0.701], [0.542, 5.233, 4.131], [8.037, 10.614, 2.326], [8.522, 0.789, 4.846], [3.433, 1.131, 4.76], [5.176, 5.917, 2.778], [10.538, 9.153, 6.59], [10.629, 0.138, 1.219], [1.56, 10.519, 3.334], [0.534, 0.77, 5.9]], "Zr": [[6.372, 6.901, 6.87], [5.314, 5.516, 9.559], [6.498, 4.641, 3.617], [3.712, 5.872, 1.349], [10.06, 9.661, 8.5], [8.144, 1.319, 8.354], [1.349, 0.769, 1.919], [1.162, 4.017, 2.541], [0.865, 9.792, 5.252], [10.255, 1.833, 4.64], [2.557, 3.079, 10.76], [8.543, 9.879, 5.523], [4.139, 2.496, 3.378], [2.444, 1.425, 6.448], [10.417, 1.497, 10.753], [7.418, 1.385, 3.149], [4.769, 10.531, 4.919], [5.807, 2.508, 0.064], [9.857, 9.554, 2.261], [2.294, 10.749, 10.025], [8.135, 7.463, 10.401], [0.134, 3.318, 7.683]]}}, "structure_relaxed_by_dft": {"cubic_cell_side_angstrom": 11.112, "positions_angstrom": {"Ba": [[6.376, 8.21, 2.737], [2.918, 5.684, 5.386], [9.528, 5.877, 5.751], [1.01, 6.463, 9.743]], "Hf": [[5.042, 8.42, 10.559], [2.517, 8.821, 2.377], [9.314, 4.106, 1.337], [3.677, 8.606, 7.432], [6.078, 3.289, 6.442], [4.926, 0.776, 8.322], [0.147, 6.924, 2.989], [7.44, 10.564, 0.229], [8.511, 4.513, 9.235]], "O": [[4.749, 3.728, 4.864], [10.193, 10.324, 4.165], [2.22, 7.358, 7.564], [2.444, 10.319, 0.9], [10.144, 3.236, 5.901], [4.044, 9.234, 3.613], [5.783, 3.076, 2.208], [10.325, 1.761, 8.602], [10.78, 5.359, 1.749], [9.027, 2.995, 10.61], [1.766, 3.298, 6.479], [2.707, 9.988, 6.083], [6.675, 9.816, 4.779], [2.161, 6.739, 2.334], [9.726, 7.88, 9.205], [4.758, 7.709, 5.973], [1.294, 8.058, 4.296], [2.879, 2.123, 1.652], [6.235, 6.758, 11.043], [6.639, 3.9, 10.045], [0.706, 9.851, 9.351], [4.39, 4.145, 11.068], [7.448, 6.152, 8.694], [0.829, 2.158, 3.451], [7.926, 3.309, 7.711], [4.161, 1.627, 10.25], [9.521, 7.845, 3.478], [7.274, 1.41, 0.976], [1.5, 3.723, 9.206], [6.544, 1.348, 7.096], [8.057, 5.089, 2.535], [2.747, 0.646, 8.278], [0.016, 2.869, 1.039], [10.255, 4.949, 8.221], [1.343, 1.305, 10.713], [7.084, 2.924, 4.657], [8.949, 5.595, 10.936], [3.059, 4.283, 3.037], [6.897, 5.444, 5.485], [5.66, 9.922, 0.695], [6.581, 0.928, 9.674], [8.592, 8.769, 0.766], [9.075, 11.093, 9.961], [4.963, 10.371, 7.041], [4.028, 7.978, 1.221], [7.939, 7.987, 6.337], [8.626, 10.719, 7.349], [0.397, 8.493, 1.667], [5.477, 0.8, 3.506], [4.342, 2.318, 7.182], [9.175, 2.572, 2.866], [3.694, 6.506, 10.37], [5.331, 4.935, 7.579], [5.168, 7.493, 8.545], [6.986, 9.063, 9.831], [3.843, 9.591, 9.371], [2.004, 4.693, 0.685], [0.534, 5.24, 4.136], [8.018, 10.596, 2.33], [8.475, 0.783, 4.849], [3.415, 1.124, 4.737], [5.158, 5.916, 2.789], [10.535, 9.141, 6.562], [10.611, 0.15, 1.221], [1.57, 10.51, 3.325], [0.551, 0.772, 5.92]], "Zr": [[6.362, 6.893, 6.872], [5.309, 5.504, 9.555], [6.479, 4.634, 3.61], [3.697, 5.859, 1.351], [10.05, 9.634, 8.475], [8.13, 1.302, 8.324], [1.352, 0.779, 1.913], [1.152, 4.02, 2.543], [0.883, 9.785, 5.243], [10.241, 1.776, 4.621], [2.557, 3.08, 10.736], [8.542, 9.843, 5.495], [4.124, 2.484, 3.373], [2.457, 1.447, 6.437], [10.393, 1.49, 10.728], [7.397, 1.382, 3.151], [4.76, 10.496, 4.917], [5.8, 2.494, 0.073], [9.847, 9.575, 2.262], [2.294, 10.744, 10.011], [8.129, 7.45, 10.395], [0.14, 3.299, 7.653]]}}, "run_times": ["melt and quench on the learned potential PET-MAD-S 1.6 (with VASP's single points, to correct its pressure), 6 runs (100 to 101 atoms): 8,029 to 9,887 s each on 4 vCPUs (AMD EPYC).", "r²SCAN+rVV10 relaxation in VASP, 6 runs (100 to 101 atoms): 468 to 1,598 s each on 16 vCPUs (AMD EPYC, Intel Xeon).", "r²SCAN response to a field in VASP, 4 runs (100 to 101 atoms): 1,414 to 2,466 s each on 16 vCPUs (AMD EPYC, Intel Xeon).", "r²SCAN+rVV10 force constants in VASP, 4 runs (100 to 101 atoms): 752 to 1,263 s each on 16 vCPUs (AMD EPYC, Intel Xeon).", "r²SCAN+rVV10 elastic constants in VASP, 6 runs (100 to 101 atoms): 864 to 2,428 s each on 16 vCPUs (AMD EPYC, Intel Xeon).", "HSE06 levels in VASP, 4 runs (100 to 101 atoms): 285 to 498 s each on 16 vCPUs (AMD EPYC, Intel Xeon).", "r²SCAN optical spectrum in VASP, 4 runs (100 to 101 atoms): 747 to 1,215 s each on 16 vCPUs (AMD EPYC, Intel Xeon)."]}